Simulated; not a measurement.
{"formula": "ErP", "space_group": "Fm-3m", "property": "Seebeck coefficient against doping and temperature", "of": {"carriers": "holes"}, "method": {"name": "Boltzmann equation at a constant relaxation time, on HSE06's bands without spin–orbit coupling, as our own script fitted them to its levels and r²SCAN's", "program": "Our DFT code and BoltzTraP2 26.3.1", "known_error": "In our tests on five undoped semimetals at 300 K, it had the wrong sign in two, and missed the measured coefficients by 8 to 79 μV/K, while it gave another, Fe₂VAl, a false gap of about 1 eV. In later tests with our DFT code on ScAs and WSi₂, whose bands overlap by over 1 eV, it had the right signs, and missed their small coefficients by up to 7 μV/K. Our only test on a doped crystal whose bands overlap by over 0.1 eV in r²SCAN was Cu₃SbSe₄, which is really a semiconductor, and there it missed measured coefficients by up to 370 μV/K. Those tests were with spin–orbit coupling."}, "notes": ["Each mass is that of one parabolic band with as many holes and the same conductivity or Seebeck coefficient. Those are of the holes alone, and count the undoped crystal's own among them.", "While one sign of carrier conducts, the coefficient depends on how the relaxation time changes with energy, and not on its length. The second set of values has scattering in proportion to the density of states, which in doped crystals missed measurements by more, nearly always falling short, and sometimes had the wrong sign. Among undoped semimetals it had the measured sign in CoSi, NbP, NbAs, TaAs and ScAs, but on r²SCAN's bands not in Fe₂VAl.", "Doping only moves the Fermi level in the static crystal's bands, which is crude at 10²¹ per cm³. Phonon drag and polarons are left out, and whether the crystal can be so doped or so heated isn't calculated.", "The remaining notes are on the crystal's structure and ground state.", "Er is calculated as trivalent, with its 4f electrons held in the core, so their moment and levels are left out. Its PAW file is pslibrary's, regenerated with an added f projector that was set by agreement with VASP."], "caution": "Some of these results are doubtful; see the notes after them.", "structure": {"cell": {"a": 5.605}, "sites": [["Er", "4a", 0, 0, 0], ["P", "4b", 0.5, 0.5, 0.5]], "relaxed_in": "r²SCAN", "starting_structure": "a calculated one from the Materials Project"}, "values": {"net_doping_per_cm3": [1e+18, 1e+19, 1e+20, 1e+21], "seebeck_coefficient_microvolt_per_K": {"300 K": [-6, -6, -5, 14], "600 K": [-10, -10, -7, 26], "900 K": [-14, -13, -8, 36]}, "seebeck_coefficient_with_scattering_by_density_of_states_microvolt_per_K": {"300 K": [-7, -7, -6, 0], "600 K": [-11, -11, -8, 3], "900 K": [-14, -14, -10, 4]}, "conductivity_over_relaxation_time_1e18_per_ohm_m_s": {"300 K": [66, 66, 65, 88], "600 K": [68, 68, 66, 88], "900 K": [71, 71, 70, 89]}, "undoped_seebeck_coefficient_microvolt_per_K": {"300 K": -6, "600 K": -11, "900 K": -14}, "undoped_seebeck_coefficient_with_scattering_by_density_of_states_microvolt_per_K": {"300 K": -7, "600 K": -11, "900 K": -14}, "undoped_conductivity_over_relaxation_time_1e18_per_ohm_m_s": {"300 K": 66, "600 K": 68, "900 K": 71}, "undoped_carriers_of_each_sign_per_cm3": {"300 K": 2.4e+20, "600 K": 2.5e+20, "900 K": 2.7e+20}, "fermi_level_below_the_valence_band_top_eV": {"300 K": [0.3, 0.3, 0.34, 0.65], "600 K": [0.3, 0.3, 0.34, 0.64], "900 K": [0.3, 0.3, 0.34, 0.64]}, "conductivity_mass_in_electron_masses": {"300 K": [0.24, 0.24, 0.25, 0.32], "600 K": [0.25, 0.25, 0.26, 0.33], "900 K": [0.26, 0.26, 0.27, 0.34]}, "seebeck_mass_in_electron_masses": {"300 K": [0.42, 0.42, 0.43, 0.49], "600 K": [0.46, 0.46, 0.47, 0.52], "900 K": [0.48, 0.48, 0.49, 0.55]}, "highest_power_factor_over_relaxation_time_1e10_W_per_m_K2_s": {"300 K": 1.7, "600 K": 5.8, "900 K": 11}, "doping_at_that_power_factor_per_cm3": {"300 K": 1e+21, "600 K": 1e+21, "900 K": 1e+21}, "seebeck_coefficient_at_that_power_factor_microvolt_per_K": {"300 K": 14, "600 K": 26, "900 K": 36}, "overlap_of_these_bands_eV": 0.59}, "ground_state": {"method": "r²SCAN", "program": "our DFT code", "energy_above_hull_meV_per_atom": 0, "magnetic_order_without_4f_moments": "none"}, "notes_on_the_results": {"notes": ["The bands are r²SCAN's, corrected by a fit to HSE06's own levels at 64 k-points. Near the edges the fit misses a point that is left out of it by about 1 meV, on average.", "The bands have an overlap of 0.59 eV, against an overlap of 0.71 eV in r²SCAN. A narrow gap or an overlap can change much with the method, and these results with it. The 4f electrons of Er are held in the core. That leaves out their moments, which would scatter the carriers, and their levels, which may lie in the gap and trap them.", "Within 0.3 eV of their top, the valence bands have maxima at Γ (one valley, shared by 3 bands).", "These bands leave out spin–orbit coupling, which our DFT code can't give with the PAW files that we made to hold 4f in the core. It would change the coefficient wherever it splits or moves a band's edge, and may well split the holes', which several bands share. In VASP's r²SCAN, the bands have an overlap of 0.75 eV with it, and an overlap of 0.69 eV without.", "BoltzTraP2 interpolated the bands from 512 k-points that symmetry leaves distinct, and misses further points in and around the overlap by about 1 meV.", "If the real crystal has a gap, even HSE06 may leave it too narrow or closed, since the structure was relaxed without one, which can move the bonds that set it.", "The undoped crystal's own electrons and holes change the coefficient by 10 μV/K or more up to 10²⁰ per cm³ at 300 K, up to 10²⁰ at 600 K and up to 10²¹ at 900 K, and the second set's often at heavier doping and lower temperature too. Those values, of which some even have their sign reversed, hang on the overlap, and on giving electrons and holes the same relaxation time.", "The undoped values hang on the overlap, and the coefficient above all on the assumption that electrons and holes have the same relaxation time.", "The highest power factor is sought among the dopings of 10¹⁷ to 10²¹ per cm³ that give the coefficient the carriers' own sign, and leave the Fermi level within 0.5 eV of the overlap. At 600 and 900 K it is still rising at one of those limits. At 300, 600 and 900 K its coefficient is under 100 μV/K in size, so the carriers' own conduction of heat would leave a poor thermoelectric."]}, "run_times": {"this_property": ["Our DFT code, r²SCAN single point with band energies, 6 runs (2 atoms, 11×11×11 k-mesh): from 4 s (bands at 21 k-points) to 6 s (bands at 244 k-points) on 4 vCPUs, summing to 33 s.", "Gaussian-process model of a hybrid's correction to the bands, 3 runs: 1 to 2 s each on 4 vCPUs (AMD EPYC), summing to 4 s.", "Our DFT code, HSE06 single point with band energies, 2 runs (2 atoms, 6×6×6 k-mesh, light settings): 59 s (bands at 28 k-points) and 90 s (bands at 20 k-points) on 16 vCPUs.", "BoltzTraP2, band interpolation and Boltzmann transport (2 atoms, 4 bands, 512 irreducible k-points): 39 s on 4 vCPUs (AMD EPYC).", "BoltzTraP2, band interpolation and search for valleys (2 atoms, 4 bands, 512 irreducible k-points): 41 s on 4 vCPUs (AMD EPYC).", "Together these used 48 vCPU-minutes."]}}